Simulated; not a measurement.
{"formula": "Ba3MgNb2O9", "space_group": "P-3m1", "property": "point defect", "of": {"defect": "Tb on Ba's site", "site": ["Ba", "1a", 0, 0, 0]}, "method": {"name": "r²SCAN supercell at one k-point, searched from several starting structures in PBEsol, relaxed in VASP, given its energies by single points in our DFT code, corrected for its size, and set against HSE06's band edges, with the 4f electrons of Tb held in the core, as many as Tb³⁺ has", "program": "VASP 6.6.1 for the supercells' structures, with our DFT code for their energies, our DFT code for the band edges and the permittivity, and pydefect 0.10.1 for the correction", "known_error": "This sort of defect wasn't checked systematically, but donors' levels deeper than 0.1 eV were 0.4 eV from measured ones on average, and anion vacancies' 0.6 eV; any level at which the 4f shell of Tb gains or loses an electron is missing, and so is any charge that needs one; formation energies were 0.5 eV off for Schottky and Frenkel pairs, nearly all in halides, and a like calculation of neutral oxygen vacancies was 0.8 eV off. All those tests but the oxygen vacancies' had VASP's energies for the supercells, and not our DFT code's. The cells weren't relaxed again in our DFT code, which would usually change the energies only slightly. A capture's relaxation and emission peak are more sensitive to that."}, "notes": ["Charges from +1 to −1 were calculated, in a supercell of 90 atoms whose images lie 10.0 Å apart. There, at one mean-value k-point, away from Γ, VASP relaxed nine defect structures with PBEsol, and then, with r²SCAN, the best at each charge that the defect held. A relaxation stops, often at its first step in the second functional, once it is predicted to gain under 4 meV more in the first or 8 meV in the second, and that gain is counted. One that runs out of steps may have up to 50 meV left. The size correction (after Kumagai and Oba) uses a static permittivity of 27 to 45 by axis. Of two sites it is on the one that is lowest at a charge of +1, by 0.04 eV in PBEsol. Its other charges were started only there, and on another site its levels may differ.", "Places off the site weren't searched at a charge of +1, and so small an ion may lie lower at one. Only the nearest neighbours are listed, so longer bonds may be left out. In such a compound of Nb, HSE06's gap may be too wide as well as too narrow, and the levels' depths err with it. The edges' error also passes into the formation energies of charged states, and of those with a shallow or localised carrier.", "The remaining notes are on the crystal's structure and ground state.", "In a wide-gap oxide of Ti, V, Nb, Ta, Mo or W, the gap in r²SCAN is typically 0 to 15% below the measured edge of absorption, by our tests."], "caution": "Some of these results are doubtful; see the notes after them.", "values": {"host_band_gap_eV": 4.27, "stable_charges": [1, 0], "further_charges_may_be_stable": true, "transition_levels": [{"charges": "+1/0", "above_valence_band_eV": 3.94, "below_conduction_band_eV": 0.33, "kind": "electron localised at the defect"}], "formation_energy_with_fermi_level_at_valence_band_top_eV": {"+1": -2.39, "0": 1.55}, "formation_energy_with_fermi_level_in_mid_gap_eV": -0.26, "growth_for_these_energies": {"favours_the_defect": "most", "chemical_potentials_from_elements_at_0_K_eV": {"Tb": -3.13, "Ba": -2.27}, "in_equilibrium_with": ["solid MgO from the Materials Project", "solid Ba₂Nb₅O₉ from the Materials Project", "solid Tb₁₁Nb₃O₂₄ (structure by analogy)", "solid TbNbO₄ from the Materials Project"]}, "unpaired_electrons_outside_4f_shells": {"+1": 0, "0": 1}, "capture_of_a_carrier": {"charge_before": 0, "captures": "hole", "zero_phonon_line_eV": 3.94, "relaxation_energy_eV": 0.64, "mean_phonon_energy_meV": 83, "huang_rhys_factor": null, "classical_barrier_to_nonradiative_capture_eV": 4.24, "emission_peak_if_radiative_eV": 3.3, "emission_width_at_300_K_eV": 0.57}}, "structure": {"cell": {"a": 5.785, "c": 7.1}, "sites": [["Ba", "1a", 0, 0, 0], ["Ba", "2d", "1/3", "2/3", 0.3331], ["Mg", "1b", 0, 0, 0.5], ["Nb", "2d", "1/3", "2/3", 0.8212], ["O", "3e", 0.5, 0, 0], ["O", "6i", 0.1718, 0.8282, 0.6745]], "relaxed_in": "r²SCAN", "starting_structure": "a measured one from the Crystallography Open Database"}, "ground_state": {"method": "r²SCAN", "program": "our DFT code", "energy_above_hull_meV_per_atom": 0, "magnetic_order": "none"}, "notes_on_the_results": {"notes": ["Aligned by the mean electrostatic potential, HSE06's valence-band top lies 0.74 eV below r²SCAN's, and its conduction-band bottom 0.30 eV above r²SCAN's, whose gap is 3.24 eV with the supercell's settings. Unless it is said below, a deep level stays put while those edges move, so its depth changes by that edge's shift.", "The formation energies and levels are from single points in our DFT code with r²SCAN, at the same k-point, on the structures that VASP relaxed: the perfect cell's and the defect's at a charge of +1, and also as the trapped electron distorts it. The elements' energies are our DFT code's too, as the chemical potentials are. The structures, the spins, the orbitals that decide which states count and the relaxation that follows a capture are VASP's. So are r²SCAN's own gap and band edges above, and the energy by which the perfect crystal traps a carrier, which therefore compares only roughly with the energies here. Our DFT code holds the 4f electrons of Tb in the core too, with an f projector that was set by agreement with VASP.", "At the level (+1/0) the electron is localised on a single Nb (one with 6 O neighbours). Its energy is taken from the orbital that it fills, in the distorted cell with that orbital empty, since r²SCAN would spread it out, and moves with the conduction-band bottom from r²SCAN to HSE06. It isn't known whether the defect can turn negative, since no starting structure put a second electron into the first one's distortion.", "At a charge of +1, it has 7 O at 2.32 to 2.98 Å, where Ba had 12 O at 2.89 Å (of which 5 O are now 3.10 to 3.41 Å away), and lies 0.6 Å off the site. At a charge of 0 the defect has the localised electron. 56% of its orbital is on one Nb, with 8% on another Nb nearby. The first Nb's 6 bonds to O, of 1.92 to 2.16 Å, lengthen by between 0.00 and 0.08 Å. Farther out, two O at 4.44 to 4.56 Å move most, by 0.27 Å.", "At a charge of 0 the defect can capture a hole from the valence-band top, which frees 3.94 eV. The atoms then move, by 4.6 amu^½ Å in mass-weighted distance, and give 0.64 eV to phonons, so the emission peaks at 3.30 eV. Of that relaxation, 0.33 eV is the correction for the cell's size, mostly for the ions' polarisation beyond it. The motion and its forces are only those within the cell. By the forces that set off that motion, the phonons' mean energy is 83 meV, and so the Huang–Rhys factor is 7.8. That makes the band 0.54 eV wide at half its height in the cold, and 0.57 eV at 300 K. The two states' parabolas cross 4.2 eV up, which is the classical barrier to capture without light. Any error in HSE06's gap passes into these energies. Stiff modes rule the phonons' mean energy, and far softer ones the atoms' motion, so that Huang–Rhys factor can't be trusted. This isn't the light of a transition within Tb's own d or f shells, which wasn't calculated. The hole is taken from its band's edge, though by this method it first traps itself in this crystal, by 0.48 eV, which would lower the zero-phonon line by as much. In our tests in GaN, this method's emission peaks were 0.15 to 0.9 eV too low.", "The 4f electrons of Tb are held in the core, so any band edge, level or trapping that they would bring is left out. At a charge of −1 the extra electrons spread widely from each of the search's usual starting structures that settled in PBEsol, whose conduction band lies too low. So four distorted starting structures were relaxed again at a k-point where that band lies 0.11 eV higher. None gave a settled structure with those electrons localised in the gap. A DX centre isn't ruled out.", "O₂ is taken as no richer than at 1000 K and 1 bar, and all else is at 0 K. With the Fermi level less than 2.39 eV above the valence-band top its energy is below zero, so it would form until it had pushed the Fermi level back."]}, "run_times": {"this_property": ["Our DFT code, r²SCAN single point, 2 runs: 8 s (15 atoms, 4×4×4 k-mesh) and 26 s (90 atoms, 1 k-point) on 4 vCPUs.", "Our DFT code, r²SCAN single point, 2 runs (90 atoms, 1 k-point, charged cell): 48 to 92 s each on 16 vCPUs (Intel Xeon).", "Our DFT code, HSE06 single point with band energies (15 atoms, 36 k-points, bands at 2 k-points): 39 s on 16 vCPUs (AMD EPYC).", "Our DFT code, r²SCAN single point with band energies, 2 runs (15 atoms, 100 k-points): 9 s (bands at 4 k-points) and 14 s (bands at 16 k-points) on 4 vCPUs.", "Our DFT code, r²SCAN DFPT Γ-point phonons, permittivity and Born charges with their ground state (15 atoms, 4×4×4 k-mesh, further k-points of its own for the field's response): 44 s on 16 vCPUs (Intel Xeon).", "pydefect, finite-size charge corrections, 17 runs: 2 to 5 s each on 4 vCPUs, summing to 52 s.", "Its runs, timed or not, include those on the perfect crystal, and any on an element, but not those behind its hull of competing phases."]}}